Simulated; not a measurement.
{"formula": "K2TeI6", "space_group": "P2_1/c", "property": "point defect", "of": {"defect": "Tb on Te's site"}, "method": {"name": "r²SCAN+rVV10 supercell at one k-point, searched from several starting structures in PBEsol, corrected for its size, and set against HSE06's band edges, with the 4f electrons of Tb held in the core, as many as Tb³⁺ has", "program": "VASP 6.6.1, with our DFT code for the band edges and the permittivity, and pydefect 0.10.1 for the correction", "known_error": "This sort of defect wasn't checked systematically, but donors' levels deeper than 0.1 eV were 0.4 eV from measured ones on average, and anion vacancies' 0.6 eV; any level at which the 4f shell of Tb gains or loses an electron is missing, and so is any charge that needs one; formation energies were 0.5 eV off for Schottky and Frenkel pairs, nearly all in halides, and a like calculation of neutral oxygen vacancies was 0.8 eV off."}, "notes": ["Charges from +1 to −1 were calculated, in a supercell of 54 atoms whose images lie 11.4 Å apart. There, at one mean-value k-point, away from Γ, VASP relaxed nine defect structures with PBEsol, and then, with r²SCAN+rVV10, the best at each charge that the defect held. A relaxation stops, often at its first step in the second functional, once it is predicted to gain under 4 meV more in the first or 8 meV in the second, and that gain is counted. One that runs out of steps may have up to 50 meV left. The size correction (after Kumagai and Oba) uses a static permittivity of 8.2 to 8.8 by axis.", "Only the nearest neighbours are listed, so longer bonds may be left out.", "The remaining notes are on the crystal's structure and ground state.", "The gap of a halide in r²SCAN+rVV10 is typically 25 to 35% too narrow, by our tests.", "With spin–orbit coupling a gap in r²SCAN+rVV10 is usually too narrow, so it needn't be nearer the real one than the gap without."], "caution": "Some of these results are doubtful; see the notes after them.", "values": {"stable_charges": null, "transition_levels": null, "formation_energy_with_fermi_level_at_valence_band_top_eV": null, "formation_energy_with_fermi_level_in_mid_gap_eV": null}, "structure": {"cell": {"a": 7.889, "b": 8.269, "c": 13.759, "beta": 124.45}, "sites": [["K", "4e", 0.2818, 0.0854, 0.7532], ["Te", "2a", 0, 0, 0], ["I", "4e", 0.1636, 0.0047, 0.2533], ["I", "4e", 0.2307, 0.6976, 0.0382], ["I", "4e", 0.3529, 0.1968, 0.0466]], "relaxed_in": "r²SCAN+rVV10", "starting_structure": "a calculated one from the Materials Project"}, "ground_state": {"method": "r²SCAN+rVV10", "program": "our DFT code", "energy_above_hull_meV_per_atom": 0, "magnetic_order": "none"}, "notes_on_the_results": {"notes": ["The band edges are HSE06's, by our DFT code, 2.2 eV apart. Aligned by the mean electrostatic potential, HSE06's valence-band top lies 0.21 eV below r²SCAN+rVV10's, and its conduction-band bottom 0.15 eV above r²SCAN+rVV10's, whose gap is 1.81 eV with the supercell's settings. These values leave out spin–orbit coupling, which narrows the ground state's gap by 0.24 eV. Unless it is said below, a deep level stays put while those edges move, so its depth changes by that edge's shift.", "The defect's levels aren't settled, since at a charge of +1 the whole cell rearranged. Started from the same rearrangement, the perfect supercell gains nothing that matters in PBEsol, so the rearrangement is the defect's own, and reaches too far for this cell.", "The study goes on without counting those runs of the defect, so none of the numbers below is settled. As the Fermi level rises through the gap, the defect's charge goes from 0 to −1. (0/−1) lies 0.79 eV above the valence-band top and 1.37 eV below the conduction-band bottom: its hole traps itself on a pair of I that were 4.24 Å apart. That comes from the closed shell's own orbital, counted from the band edge, which avoids the self-interaction that spreads such a carrier. This level moves with that edge, so HSE06's shift is no part of its depth.", "At a charge of −1, it has 6 I at 3.03 Å, where Te had 6 I at 2.96 Å. At a charge of 0 the defect has the trapped hole. It is shared by two I, which close from 4.24 to 3.38 Å and hold 47% and 44% of its orbital.", "Formation energy, not settled: 0.36 eV with the Fermi level in mid-gap (0.65 eV at the valence-band top and −0.72 eV at the conduction-band bottom), with chemical potentials, counted from the elements at 0 K, of −5.91 eV for Tb and 0.00 eV for Te, in equilibrium with elemental Te, solid KI from the Materials Project and solid K₂TbI₅ (structure by analogy). By these energies the crystal can't form from I₂ at 1000 K and 1 bar (−1.06 eV for I), so the growth that needs the least of that gas is taken, whether or not it is the best. Where the energy is below zero, the defect would form until it had moved the Fermi level.", "At a charge of 0 the defect can capture an electron from the conduction-band bottom, which frees 1.37 eV. Its luminescence isn't settled, since its levels aren't, so these numbers are only for information. The atoms then move, by 10.5 amu^½ Å in mass-weighted distance, and give 0.88 eV to phonons, so the emission peaks at 0.50 eV. Of that relaxation, 0.11 eV is the correction for the cell's size, mostly for the ions' polarisation beyond it. The motion and its forces are only those within the cell. By the forces that set off that motion, the phonons' mean energy is 11 meV, and so the Huang–Rhys factor is 77. That makes the band 0.24 eV wide at half its height in the cold, and 0.51 eV at 300 K. The two states' parabolas cross 0.07 eV up, which is the classical barrier to capture without light. Any error in HSE06's gap passes into these energies.", "At a charge of +1 at least one starting structure didn't settle, or rearranged the whole cell, and is left out. The 4f electrons of Tb are held in the core, so any band edge, level or trapping that they would bring is left out.", "These further numbers aren't settled. A state at a charge of +1 isn't counted, since the whole cell rearranged. If it is counted, then by r²SCAN+rVV10's own states, at +1, 0 and −1, without the trapped one, (+1/−1) lies 0.23 eV above the valence-band top.", "The remaining notes are on the crystal's structure and ground state.", "Only estimates put some other structures of this formula higher, so one may still be lower. They rest partly on a stored DFT result in our DFT code's r²SCAN, shifted by a fit to the scale of our DFT code's r²SCAN+rVV10, and partly on a structure that a learned potential relaxed, and DFT didn't.", "The ground state's band edges weren't searched for again with spin–orbit coupling, so its gap with that may be too wide."]}, "run_times": {"this_property": ["Our DFT code, r²SCAN single point (18 atoms, 18 k-points): 20 s on 4 vCPUs (AMD EPYC).", "Our DFT code, r²SCAN single point (18 atoms, 60 k-points): 16 s on 16 vCPUs (AMD EPYC).", "Our DFT code, r²SCAN single point with band energies, 6 runs (18 atoms): from 9 s (36 k-points, bands at 4 k-points) to 25 s (18 k-points, bands at 56 k-points) on 16 vCPUs (AMD EPYC), summing to 86 s.", "Our DFT code, HSE06 single point with band energies (18 atoms, 18 k-points, bands at 4 k-points): 3.4 min on 32 vCPUs (AMD EPYC).", "Our DFT code, r²SCAN DFPT Γ-point phonons, permittivity and Born charges with their ground state (18 atoms, 24 k-points, further k-points of its own for the field's response): 3.5 min on 16 vCPUs (Intel Xeon).", "pydefect, finite-size charge corrections, 13 runs: 2 to 3 s each on 4 vCPUs (AMD EPYC), summing to 30 s.", "Its runs, timed or not, include those on the perfect crystal, and any on an element, but not those behind its hull of competing phases."]}}